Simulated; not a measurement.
{"formula": "Ca2GeO4", "space_group": "I4/mmm", "property": "shifts of the vibrations at Γ with pressure", "method": {"name": "harmonic modes at Γ, from force constants by perturbation theory in r²SCAN, in cells with 2% less and more volume, with the shape and atoms relaxed", "program": "The DFT code, with our own scripts for the modes and their slopes", "known_error": "In our tests on 14 insulators without moments, half of 62 measured slopes, all under 10 cm⁻¹ per GPa, were met within 0.4, and nine in ten within 1.1."}, "notes": ["A Grüneisen parameter is −d ln ν/d ln V, and a slope is that times the frequency over the bulk modulus, both at zero pressure and 0 K.", "In our tests, two codes' Grüneisen parameters differed by up to 0.15 for lines above 170 cm⁻¹, and mostly by up to 0.4 for those from 90 to 150, and none under 90 was compared. For a line near 90 cm⁻¹ that pressure softens fast, they were −5.9 and −4.4.", "Polar modes are taken at their transverse frequencies.", "Wavevectors q are in the reciprocal axes of the conventional cell.", "The remaining notes are on the crystal's structure and ground state.", "A real form can lie above another if it is made at high pressure or temperature. DFT can also misrank two forms, as r²SCAN puts rutile above anatase, and hcp Co above bcc.", "The gap in r²SCAN is typically 20 to 30% too narrow, by our tests."], "caution": "Some of these results are doubtful; see the notes after them.", "structure": {"cell": {"a": 3.73, "c": 11.706}, "sites": [["Ca", "4e", 0, 0, 0.3543], ["Ge", "2a", 0, 0, 0], ["O", "4c", 0, 0.5, 0], ["O", "4e", 0, 0, 0.1614]], "relaxed_in": "r²SCAN", "starting_structure": "a calculated one from the Materials Project"}, "values": {"highest_mode_slope_cm-1_per_GPa": 10.5, "highest_mode_gruneisen_parameter": 2.22, "least_gruneisen_parameter_of_modes_from_50_cm-1": 0.25, "modes": [{"frequency_cm-1": 155, "symmetry": "Eg", "allowed_in": "Raman", "gruneisen_parameter": 3.4, "slope_cm-1_per_GPa": 3.4, "kinetic_energy_and_motion": "Ca 97%"}, {"frequency_cm-1": 263, "symmetry": "A2u", "allowed_in": "infrared", "gruneisen_parameter": 2.51, "slope_cm-1_per_GPa": 4.3, "kinetic_energy_and_motion": "Ca 61%, Ge 20%, O 19%"}, {"frequency_cm-1": 272, "symmetry": "Eu", "allowed_in": "infrared", "gruneisen_parameter": 1.31, "slope_cm-1_per_GPa": 2.3, "kinetic_energy_and_motion": "O 81%"}, {"frequency_cm-1": 310, "symmetry": "Eg", "allowed_in": "Raman", "gruneisen_parameter": 0.74, "slope_cm-1_per_GPa": 1.5, "kinetic_energy_and_motion": "O 97%"}, {"frequency_cm-1": 310, "symmetry": "Eu", "allowed_in": "infrared", "gruneisen_parameter": 1.64, "slope_cm-1_per_GPa": 3.3, "kinetic_energy_and_motion": "O 60%, Ge 39%"}, {"frequency_cm-1": 326, "symmetry": "A1g", "allowed_in": "Raman", "gruneisen_parameter": 1.73, "slope_cm-1_per_GPa": 3.6, "kinetic_energy_and_motion": "Ca 100%"}, {"frequency_cm-1": 388, "symmetry": "A2u", "allowed_in": "infrared", "gruneisen_parameter": 0.25, "slope_cm-1_per_GPa": 0.6, "kinetic_energy_and_motion": "O 56%, Ge 44%"}, {"frequency_cm-1": 597, "symmetry": "A2u", "allowed_in": "infrared", "gruneisen_parameter": 1.29, "slope_cm-1_per_GPa": 5.0, "kinetic_energy_and_motion": "O 96%; stretches Ge–O"}, {"frequency_cm-1": 626, "symmetry": "A1g", "allowed_in": "Raman", "gruneisen_parameter": 1.03, "slope_cm-1_per_GPa": 4.2, "kinetic_energy_and_motion": "O 100%; stretches Ge–O"}, {"frequency_cm-1": 728, "symmetry": "Eu", "allowed_in": "infrared", "gruneisen_parameter": 2.22, "slope_cm-1_per_GPa": 10.5, "kinetic_energy_and_motion": "O 96%; stretches Ge–O"}], "other_modes_as_cm-1_and_gruneisen_parameter": [[158, 3.7], [314, 0.78]], "bulk_modulus_GPa": 155, "percent_change_of_axes_for_1_percent_of_volume": {"a": 0.38, "c": 0.25}}, "ground_state": {"method": "r²SCAN", "program": "dft", "energy_above_hull_meV_per_atom": 99, "magnetic_order": "none"}, "notes_on_the_results": {"notes": ["Its harmonic spectrum, by frozen waves, has a mode of 109i cm⁻¹ at q = (1/2, 1/2, 0), so the crystal may distort at 0 K, and all of this is for the undistorted structure.", "The remaining notes are on the crystal's structure and ground state.", "The crystal lies 99 meV per atom above another structure of this formula, a measured one (COD 2104154) in space group Pnma."]}, "run_times": {"this_property": ["r²SCAN relaxation in a fixed cell, 5 runs (7 atoms, 512 k-points): from 15 s (1 step) to 30 s (5 steps) on 4 vCPUs (AMD EPYC), summing to 1.9 min.", "r²SCAN DFPT Γ-point phonons with their ground state, 3 runs (7 atoms, 100 k-points): 89 s to 1.7 min each on 4 vCPUs (AMD EPYC), summing to 4.7 min.", "Together these used 26 vCPU-minutes."]}}